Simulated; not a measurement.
{"formula": "AgBi4F13", "space_group": "I-4", "property": "electronic permittivity and Born charges", "method": {"name": "HSE06 perturbation theory, with the ions held, on the structure from r²SCAN", "program": "dft", "known_error": "In our tests of HSE06 on 19 crystals without moments, the electronic permittivity was typically 2% from the measured one, and at worst 35% too low."}, "notes": ["The indices and the reflectance, at normal incidence, hold well below the gap and above the vibrations, and the polarisability is by Clausius and Mossotti's relation. A single permittivity is a mean over directions, and the single index and the reflectance follow from the mean electronic permittivity. The principal indices are listed lowest first, and the birefringence is their spread.", "Tensors have x along a and y in the plane of a and b, and a Born tensor is that of the atom at its site's listed position, with a row for each direction of the field. An element's sites are numbered in the structure's order.", "The structure's stability wasn't tested in HSE06.", "The values leave out spin–orbit coupling.", "The remaining notes are on the crystal's structure and ground state.", "r²SCAN puts Cu's and Ag's filled d levels too high, so such a compound's gap is typically 1 to 2 eV too narrow, and can close.", "With spin–orbit coupling a gap in r²SCAN is usually too narrow, so it needn't be nearer the real one than the gap without."], "structure": {"cell": {"a": 9.093, "c": 6.043}, "sites": [["Ag", "2a", 0, 0, 0], ["Bi", "8g", 0.0618, 0.2976, 0.5095], ["F", "2c", 0, 0.5, 0.25], ["F", "8g", 0.0665, 0.3588, 0.8935], ["F", "8g", 0.0834, 0.8588, 0.6871], ["F", "8g", 0.1204, 0.7704, 0.2765]], "relaxed_in": "r²SCAN", "starting_structure": "a guess, made by putting other elements into another crystal's structure, and relaxing or resizing it with learned potentials"}, "values": {"electronic_permittivity": 3.13, "refractive_index": 1.77, "principal_refractive_indices": [1.77, 1.771, 1.771], "birefringence": 0.001, "reflectance_below_the_gap": 0.077, "electronic_polarisability_Å3_per_formula_unit": 24.8, "electronic_permittivity_tensor": [[3.14, 0, 0], [0, 3.14, 0], [0, 0, 3.13]], "born_charges_e": [{"site": "Ag", "mean": 1.46, "tensor": [[1.25, 0.03, 0], [-0.03, 1.25, 0], [0, 0, 1.88]]}, {"site": "Bi", "mean": 4.56, "tensor": [[4.23, -0.27, -0.11], [-0.27, 5.01, 0.22], [-0.23, 0.19, 4.45]]}, {"site": "F1", "mean": -1.67, "tensor": [[-1.53, -0.1, 0], [0.1, -1.53, 0], [0, 0, -1.97]]}, {"site": "F2", "mean": -1.52, "tensor": [[-1.53, -0.41, -0.13], [-0.21, -1.36, -0.58], [-0.03, -0.6, -1.68]]}, {"site": "F3", "mean": -1.48, "tensor": [[-1.8, -0.65, 0.17], [-0.8, -1.41, -0.29], [0.11, -0.25, -1.22]]}, {"site": "F4", "mean": -1.51, "tensor": [[-1.61, -0.37, 0.33], [-0.45, -1.4, -0.34], [0.48, -0.27, -1.52]]}]}, "ground_state": {"method": "r²SCAN", "program": "dft", "energy_above_hull_meV_per_atom": 0, "magnetic_order": "none"}, "run_times": {"this_property": ["HSE06 single point (18 atoms, 3×3×3 k-mesh): 41 s on 16 vCPUs (Intel Xeon).", "HSE06 DFPT permittivity and Born charges with their ground state (18 atoms, 3×3×3 k-mesh, further k-points of its own for the field's response): 73 s on 16 vCPUs (Intel Xeon).", "Together these used 30 vCPU-minutes."]}}